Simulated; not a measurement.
{"formula": "V2CrCo3", "space_group": "Cmmm", "property": "magnetocrystalline anisotropy and orbital moments", "method": {"name": "r²SCAN with spin–orbit coupling, in the projected form, by second variation, summed by tetrahedra", "program": "dft", "known_error": "On 20 ferromagnetic metals in our tests, given their measured structures and orders, it had the measured easy direction for 16 and the anisotropy constant within a factor of two for 10, but another order can reverse its sign. r²SCAN has no unique form for spins that can tilt. On 60 random magnets with small cells, in the DFT code but with smearing, older PAW data and coarser k-meshes, the spin–orbit part in its multicollinear form, which we trust less, differed from the projected form's by a median of 21%, and had the other sign for 6. In the projected form, second variation came within 10% of self-consistent runs for 56 of the 58 of those that had both."}, "notes": ["These values belong to the calculated collinear order, which may well not be the real one, and another order would have others.", "The anisotropy is for 0 K, and includes the dipolar energy. We haven't tested the orbital moments against measurements.", "The remaining notes are on the crystal's structure and ground state.", "r²SCAN puts the magnetic metals Cr, Fe and Co too low in energy beside many of their compounds, so one that has been made can seem unstable, most of all where that element is among its competing phases.", "r²SCAN can give a metal moments that are too large, or that the real one lacks, and can choose the wrong order."], "caution": "The crystal's structure or ground state is in some doubt; see the notes after the results.", "values": {"anisotropy_constant_MJ_per_m3": 0.52, "anisotropy_energy_meV_per_magnetic_atom": 0.058, "easy_axis": "c", "hard_axis": "b", "direction_is_clear_of_the_k_point_error": true, "orbital_moments_μB": {"spins along c": {"V": -0.003, "Cr": -0.009, "Co1": 0.041, "Co2": 0.047}, "spins along a": {"V": 0.002, "Cr": -0.01, "Co1": 0.044, "Co2": 0.045}}}, "structure": {"cell": {"a": 4.077, "b": 12.085, "c": 2.909}, "sites": [["V", "4i", 0, 0.3367, 0], ["Cr", "2a", 0, 0, 0], ["Co", "2c", 0.5, 0, 0.5], ["Co", "4j", 0, 0.1731, 0.5]], "relaxed_in": "r²SCAN", "starting_structure": "a calculated one from the Alexandria database"}, "ground_state": {"method": "r²SCAN", "program": "dft", "energy_above_hull_meV_per_atom": 48, "magnetic_order": "antiferromagnetic"}, "notes_on_the_results": {"notes": ["In the calculated order, spins are parallel out to 2.55 Å, and opposed in all of the Co2–Co2 pairs at 2.76 Å and in none of the Co1–Co1 pairs at 2.91 Å. An element's sites are numbered as they come in the structure. The real crystal's pattern can be another.", "Spin–orbit coupling is added to the collinear state by second variation. In r²SCAN the spin moments within atomic spheres are Cr ±2.46, Co1 ±1.44, Co2 ±1.56 μB. The magnetic atoms are taken to be those of Cr, Co1 and Co2.", "The easiest direction is c. Spins along a cost 0.058 meV per magnetic atom more, and along b, the hardest, 0.104. The barrier between the first two is K = 0.52 MJ/m³, to within about 0.01 from the k-points and how they are summed.", "In meV per magnetic atom, the energy along a less that along c is made of +0.043 from spin–orbit coupling in second variation with smearing, +0.001 from removing the smearing and +0.014 from the dipolar fields between the atoms (without a sample's shape). Half the change in each element's spin–orbit energy is V −0.003, Cr +0.006, Co +0.040. That splits what two elements cause together equally between them, and would add up to the first part if second order were exact.", "Orbital moments are means over a site's atoms, projected on orthogonalised (Löwdin) atomic orbitals, in second variation, and positive where parallel to the atom's spin.", "The dipolar part is summed over the spin density of the run without spin–orbit coupling. It leaves out each atom's field on itself, taking an atom to be all the points that lie nearest to it.", "In its projected form, r²SCAN sees the spin density only along the direction that is being tested, so a tilt of the spins away from that direction has no exchange field.", "The finest k-mesh has 2,808 points. The directions' energies are summed on it by tetrahedra, which have no smearing but converge more slowly with the k-mesh. The density, the spin and orbital moments and the elements' shares have a Gaussian smearing of 0.1 eV. The PAW data and the cutoff, of 561 eV, are the defaults of the DFT code.", "The remaining notes are on the crystal's structure and ground state.", "The crystal's relaxation moved far from the starting structure."]}, "run_times": {"this_property": ["r²SCAN single point (12 atoms, 351 k-points, spin-polarised): 15 s on 8 vCPUs (Intel Xeon).", "NumPy and SciPy, dipolar sum over the spin density: 2 s on 8 vCPUs (Intel Xeon).", "r²SCAN single point with force-theorem magnetic anisotropy, continued from the converged state (12 atoms, 351 k-points, 2,808-point k-mesh for the non-self-consistent bands, spin-polarised): 4.1 min on 8 vCPUs (Intel Xeon).", "Together these used 35 vCPU-minutes."]}}